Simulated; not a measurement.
{"formula": "In2AsP", "space_group": "I-42d", "property": "point defect", "of": {"defect": "interstitial P"}, "method": {"name": "HSE06 supercell at one k-point, with the atoms held where r²SCAN+rVV10 left them after a search in PBEsol, and corrected for its size", "program": "VASP 6.6.1, with our DFT code for the band gap and the permittivities, our DFT code for the step to the valence-band top, and pydefect 0.10.1 for the correction", "known_error": "This sort of defect wasn't checked systematically, but donors' levels deeper than 0.1 eV were 0.3 eV from measured ones on average, and anion vacancies' 0.5 eV. Any check of this hybrid's levels against measurement, here or in the notes, used r²SCAN's step from the supercell's highest filled level to the valence-band top. None was repeated with the hybrid's own step, which is used here. That step is calculated in our DFT code, and is taken to be the same in VASP."}, "notes": ["Charges from +1 to −3 were calculated, in a supercell of 48 atoms whose images lie 11.2 Å apart. There, at one mean-value k-point, away from Γ, VASP relaxed 17 defect structures with PBEsol, and then, with r²SCAN+rVV10, the best at each charge that the defect held. A relaxation stops, often at its first step in the second functional, once it is predicted to gain under 4 meV more in the first or 8 meV in the second, and that gain is counted. One that runs out of steps may have up to 50 meV left. The size correction (after Kumagai and Oba) uses a static permittivity of 13.9.", "Each charge's spin was chosen in PBEsol, at a k-point that splits degenerate levels, so a higher one may be the true one. Only its likeliest places were calculated, so a lower one may have been missed. Only the nearest neighbours are listed, so longer bonds may be left out."], "caution": "The crystal's structure or ground state is in some doubt; see the notes after the results.", "structure": {"cell": {"a": 5.984, "c": 11.958}, "sites": [["In", "8d", 0.2606, 0.25, 0.125], ["As", "4a", 0, 0, 0], ["P", "4b", 0, 0, 0.5]], "relaxed_in": "r²SCAN+rVV10", "starting_structure": "a calculated one from the Alexandria database"}, "values": {"host_band_gap_eV": 0.91, "stable_charges": [1, 0], "transition_levels": [{"charges": "+1/0", "above_valence_band_eV": 0.79, "below_conduction_band_eV": 0.12}]}, "ground_state": {"method": "r²SCAN+rVV10", "program": "our DFT code", "energy_above_hull_meV_per_atom": 2, "magnetic_order": "none"}, "notes_on_the_results": {"notes": ["VASP then ran HSE06 on three of the defect's structures and on the perfect cell, with the atoms held. Those are the states that were stable in r²SCAN or might become so, and the hybrid hasn't tested any other charge. The valence-band top is the perfect cell's highest level, moved by HSE06's own step from its k-point to the true top, and the gap of 0.9 eV is HSE06's by our DFT code. The step from the perfect cell's highest filled level to the valence-band top is 0.19 eV, by two HSE06 runs in our DFT code on r²SCAN+rVV10's structures: the perfect supercell at its one k-point, and the crystal's own cell on a k-mesh. Having only one k-point shifts that level, usually downwards through the exact exchange, and counting the step from it cancels that error.", "As the Fermi level rises through the gap, the defect's charge goes from +1 to 0. (+1/0) lies 0.79 eV above the valence-band top and 0.12 eV below the conduction-band bottom. No negative state was found to be stable in the gap (though the crossing (0/−1) lies only 0.14 eV inside the conduction band).", "Counting from the valence-band top, the study from r²SCAN+rVV10's energies, in the same gap, has (+1/0) at 0.69 eV.", "At a charge of 0, with one unpaired electron and 69% of the atoms' spin on two P, it has 1 P at 2.13 Å and 1 In at 2.48 Å, and one P atom has moved 1.1 Å away from it. At a charge of +1, it has 2 As at 2.33 to 2.36 Å and 1 In at 2.45 Å, and one In atom has moved 0.9 Å away from it.", "The remaining notes are on the crystal's structure and ground state.", "At its size, the gap in r²SCAN+rVV10 is typically 20 to 40% too narrow, by our tests, and can be under half the real one."]}, "run_times": {"this_property": ["Our DFT code, r²SCAN single point, 2 runs (8 atoms): 8 s (75 k-points) and 11 s (200 k-points) on 4 vCPUs (AMD EPYC).", "Our DFT code, r²SCAN single point with band energies, 3 runs (8 atoms): from 8 s (147 k-points, bands at 3 k-points) to 22 s (147 k-points, bands at 70 k-points) on 4 vCPUs (AMD EPYC), summing to 42 s.", "Our DFT code, HSE06 single point (8 atoms, 75 k-points): 27 s on 16 vCPUs (AMD EPYC).", "Our DFT code, r²SCAN DFPT Γ-point phonons, permittivity and Born charges with their ground state (8 atoms, 200 k-points, further k-points of its own for the field's response): 44 s on 16 vCPUs (AMD EPYC).", "pydefect, finite-size charge corrections, 24 runs: 2 to 4 s each on 4 vCPUs, summing to 60 s.", "Our DFT code, HSE06 single point of the perfect supercell for the step to the valence-band top (48 atoms, 1 k-point): 12 s on 16 vCPUs (Intel Xeon).", "Our DFT code, HSE06 single point with band edges for the step to the valence-band top (8 atoms, 125 k-points): 11 s on 16 vCPUs (Intel Xeon).", "Its runs, timed or not, include those on the perfect crystal, and the semilocal search for the defect's structures."]}}